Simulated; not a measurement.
{"formula": "Ba2ZnGe2", "space_group": "C2/m", "property": "electric field gradients and quadrupole couplings", "method": {"name": "r²SCAN", "program": "dft", "known_error": "In our tests on 74 crystals, 83 quadrupole couplings of various elements lay typically 10% from the measured ones, and within 25% four times in five, though small ones can be far off."}, "notes": ["The gradients are for atoms at rest. Vzz is the tensor's principal value of largest size. A coupling is the size of eQVzz/h, for the isotope's tabulated quadrupole moment Q (Stone, IAEA, INDC(NDS)-0833, 2021). A site's number counts its element's sites in the structure's order."], "caution": "Some of these results are doubtful; see the notes after them.", "values": {"sites": {"Ba1": {"Vzz_1e21_V_per_m2": 10.7, "asymmetry": 0.26, "isotope": "137Ba", "quadrupole_coupling_size_MHz": 61.1, "highest_NQR_line_MHz": 30.9}, "Ba2": {"Vzz_1e21_V_per_m2": -4.05, "asymmetry": 0.68, "isotope": "137Ba", "quadrupole_coupling_size_MHz": 23.1, "highest_NQR_line_MHz": 12.4}, "Zn": {"Vzz_1e21_V_per_m2": -2.7, "asymmetry": 0.28, "Vzz_axis": "at 21° to its shortest bond (to Ge)", "isotope": "67Zn", "quadrupole_coupling_size_MHz": 7.96, "highest_NQR_line_MHz": 2.35}, "Ge1": {"Vzz_1e21_V_per_m2": 8.1, "asymmetry": 0.75, "isotope": "73Ge", "quadrupole_coupling_size_MHz": 38.4, "highest_NQR_line_MHz": 6.1}, "Ge2": {"Vzz_1e21_V_per_m2": -11.8, "asymmetry": 0.9, "isotope": "73Ge", "quadrupole_coupling_size_MHz": 55.9, "highest_NQR_line_MHz": 8.67}}}, "structure": {"cell": {"a": 11.32, "b": 5.011, "c": 11.662, "beta": 120.87}, "sites": [["Ba", "4i", 0.0124, 0, 0.3306], ["Ba", "4i", 0.1911, 0, 0.1098], ["Zn", "4i", 0.2839, 0, 0.6469], ["Ge", "4i", 0.3637, 0, 0.454], ["Ge", "4i", 0.4938, 0, 0.1114]], "relaxed_in": "r²SCAN", "starting_structure": "a guess, made by putting other elements into a known structure and scaling its cell"}, "ground_state": {"method": "r²SCAN", "program": "dft", "energy_above_hull_meV_per_atom": 73, "magnetic_order": "none"}, "notes_on_the_results": {"notes": ["At Ba1, Ba2, Ge1 and Ge2, a coarser mesh of k-points may change the gradient by up to a quarter, or by 0.04 × 10²¹ V/m² where it is small.", "Where the asymmetry is near 1, Vzz's sign and axis say little."]}, "run_times": {"this_property": ["r²SCAN single point with electric field gradients, 2 runs (10 atoms): 29 s (800 k-points) and 48 s (1,512 k-points) on 16 vCPUs (AMD EPYC)."]}}